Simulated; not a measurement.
{"formula": "LaPdO3", "space_group": "R-3c", "property": "Bader charges", "method": {"name": "r²SCAN, with Bader's analysis of the density", "program": "our DFT code", "known_error": "In our tests on over 100 crystals, our DFT code's and VASP's mean charges of an element differed by 0.01 e in the median, and by about 0.3 e at most, in perchlorates, where our DFT code's match a calculation with all the electrons."}, "notes": ["A Bader charge is not an oxidation state: in a salt it's usually smaller, and in an alloy it also counts how the atoms share the space.", "Our own script averages the atoms' charges, and gives any maximum of the density on a bond between two like atoms of a non-metal or metalloid to those atoms.", "Electrons between the atoms, as in an electride, count as an atom's unless the density has a maximum there.", "The remaining notes are on the crystal's structure and ground state.", "Without a U, r²SCAN can turn an insulating oxide or halide with moments into a metal.", "r²SCAN can give a metal moments that are too large, or that the real one lacks, and can choose the wrong order."], "caution": "The crystal's structure or ground state is in some doubt; see the notes after the results.", "values": {"mean_charges_e": {"La": 2.16, "Pd": 1.21, "O": -1.12}, "mean_basin_volumes_Å3": {"La": 18.0, "Pd": 11.6, "O": 11.6}}, "structure": {"cell": {"a": 5.794, "c": 13.262}, "sites": [["La", "6a", 0, 0, 0.25], ["Pd", "6b", 0, 0, 0], ["O", "18e", 0.4116, 0, 0.25]], "relaxed_in": "r²SCAN", "starting_structure": "a calculated one from the Alexandria database"}, "ground_state": {"method": "r²SCAN", "program": "our DFT code", "energy_above_hull_meV_per_atom": 62, "magnetic_order": "ferromagnetic", "kind_of_order_is_decided_in_this_method": false}, "notes_on_the_results": {"notes": ["The remaining notes are on the crystal's structure and ground state.", "Another structure of this formula, a measured one (COD 4123966) in space group Pnma, lies 20 meV per atom below the crystal.", "The magnetic order is undecided, since the lowest states are too close to rank with confidence."]}, "run_times": {"this_property": ["Our DFT code, r²SCAN single point with Bader charges (10 atoms, 9×9×9 k-mesh, spin-polarised): 14 s on 16 vCPUs (AMD EPYC)."]}}